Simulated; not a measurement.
{"formula": "SrCa2V2O8", "space_group": "R-3", "property": "surface energy and band edges", "of": {"face": "(0 1 -1 5)", "termination": "O, with O at 0.09 Å and O at 0.45 Å beneath it as cut"}, "method": {"name": "r²SCAN on a slab, with HSE06 for the band edges that are marked so", "program": "dft", "known_error": "In our tests on ten faces, ionisation energies were on average 0.4 eV off in HSE06 and 0.8 in r²SCAN, and up to 1.1 and 1.7 too low (MgO), and seven faces' affinities 0.3 and 0.4 eV off on average, and up to 0.9 and 1.2; the surface energy is untested."}, "notes": ["The band edges are the crystal's own, and leave out the face's states in the gap.", "The cut breaks 14.2 Ca–O (2.37 to 2.47 Å) and 3.5 Sr–O (2.60 Å) bonds per nm², besides 3.5 Sr–O (3.19 Å) contacts, for the two new faces together.", "The slab is bare and stoichiometric. A learned potential (PET-OMat) chose its cut and starting positions, from which r²SCAN relaxed it, with its middle held. A reconstruction may have been missed.", "The remaining notes are on the crystal's structure and ground state.", "In our tests on thirteen oxides of pentavalent V, the gap in r²SCAN was from 13% narrower than the measured one to 30% wider, and more often wider."], "structure": {"cell": {"a": 5.518, "c": 19.304}, "sites": [["Sr", "3a", 0, 0, 0], ["Ca", "6c", 0, 0, 0.1988], ["V", "6c", 0, 0, 0.4084], ["O", "6c", 0, 0, 0.3213], ["O", "18f", 0.0032, 0.427, 0.2296]], "relaxed_in": "r²SCAN", "starting_structure": "a calculated one, made by putting other elements into a structure from the Materials Project or the Crystallography Open Database and relaxing it with the learned potential PET-OMat", "slab": {"atoms": 78, "thickness_A": 18.0, "surface_cell": {"a": 5.52, "b": 10.6, "gamma": 74.9}}}, "values": {"surface_energy_J_per_m2": 0.67, "ionisation_energy_eV": 7.59, "electron_affinity_eV": 3.5, "ionisation_energy_hse06_eV": 8.32, "electron_affinity_hse06_eV": 3.0, "gap_at_face_eV": 3.69, "filled_surface_states_above_valence_top_eV": 0.39, "tensile_surface_stress_averaged_over_directions_N_per_m": 1.0, "outer_atoms_move_out_from_slab_middle_A": {"O": -0.34}}, "ground_state": {"method": "r²SCAN", "program": "dft", "energy_above_hull_meV_per_atom": 0, "magnetic_order": "none"}, "run_times": {"this_property": ["The learned potential PET-OMat, first guess at the structure, which DFT may not use (13 atoms): 10 s on 4 vCPUs (AMD EPYC).", "The learned potential PET-OMat, screening and relaxations of candidate slabs, 3 runs (at most 128 atoms): from 2.5 min (1 face) to 8.7 min (15 faces) on 16 vCPUs (AMD EPYC), summing to 14 min.", "r²SCAN relaxation in a fixed cell, 6 runs (cell with vacuum): from 7 s (26 atoms, 9 k-points, 5 steps) to 42 s (65 atoms, 9 k-points, 6 steps) on 16 vCPUs (AMD EPYC), summing to 2.5 min.", "r²SCAN single point, 5 runs (cell with vacuum): from 15 s (39 atoms, 12 k-points) to 31 s (65 atoms, 12 k-points) on 16 vCPUs (AMD EPYC), summing to 1.9 min.", "r²SCAN single point, 7 runs: from 5 s (13 atoms, 4×4×4 k-mesh) to 27 s (39 atoms, 6 k-points, cell with vacuum) on 4 vCPUs (AMD EPYC), summing to 88 s.", "r²SCAN single point with band energies, 3 runs (cell with vacuum): from 17 s (39 atoms, 16 k-points, bands at 14 k-points) to 75 s (65 atoms, 12 k-points, bands at 29 k-points) on 16 vCPUs (AMD EPYC), summing to 2.7 min.", "r²SCAN single point with band energies, 2 runs (13 atoms, bands at 1 k-point): 5 s (32 k-points) and 6 s (50 k-points) on 4 vCPUs (AMD EPYC).", "HSE06 single point with band energies (13 atoms, 32 k-points, bands at 2 k-points): 16 s on 16 vCPUs (AMD EPYC).", "HSE06 single point, 3 runs (cell with vacuum): from 22 s (26 atoms, 9 k-points) to 94 s (52 atoms, 6 k-points) on 16 vCPUs (AMD EPYC), summing to 2.9 min.", "Together these used 6.6 vCPU-hours.", "These runs were for 3 cuts of its faces together."]}}